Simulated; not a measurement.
{"formula": "Pb6S5", "space_group": "C2/m", "property": "band gap", "method": {"name": "HSE06, without phonons or spin–orbit coupling, but for the values that name the coupling", "program": "dft", "known_error": "In our tests HSE06 closed several narrow gaps, of up to 0.3 eV, and an optical one of 0.75 eV. A zero can also be false where the real crystal has a lower symmetry."}, "notes": ["The calculation keeps the crystal's symmetry, so it could miss a gap that needs orbitals or charges to order, or atoms to pair."], "values": {"band_gap_eV": 0.0, "band_gap_with_spin_orbit_eV": 0.0}, "structure": {"cell": {"a": 7.131, "b": 12.358, "c": 7.203, "beta": 109.28}, "sites": [["Pb", "4i", 0.2595, 0, 0.748], ["Pb", "8j", 0.2384, 0.3404, 0.7402], ["S", "2a", 0, 0, 0], ["S", "4g", 0, 0.3262, 0], ["S", "4h", 0, 0.1658, 0.5]], "relaxed_in": "r²SCAN+rVV10", "starting_structure": "a calculated one from the Alexandria database"}, "ground_state": {"method": "r²SCAN+rVV10", "program": "dft", "energy_above_hull_meV_per_atom": 100, "band_gap_eV": 0.0, "band_gap_with_spin_orbit_eV": 0.0, "magnetic_order": "none"}, "notes_on_the_results": {"notes": ["The valence and conduction bands overlap, by at least 0.38 eV.", "When HSE06 is made self-consistent with spin–orbit coupling, any gap is still under 0.05 eV.", "The remaining notes are on the crystal's structure and ground state.", "Spin–orbit coupling takes the ground state's density of states at the Fermi level from 0.05 to 0.11 per eV per atom."]}, "run_times": {"this_property": ["HSE06 single point with band energies (11 atoms, 4×4×4 k-mesh, bands at 8 k-points): 3.3 min on 16 vCPUs (AMD EPYC).", "HSE06+SOC single point with band energies (11 atoms, 4×4×4 k-mesh, bands at 1 k-point): 8.3 min on 32 vCPUs (AMD EPYC).", "Together these used 5.3 vCPU-hours."]}}